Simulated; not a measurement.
{"material": "amorphous Zr₆₁Sr₃₉ oxide", "nominal_atomic_percent": {"O": 61.69, "Sr": 14.94, "Zr": 23.37}, "how_its_cells_were_made": "The learned potential PET-MAD-S 1.6 cooled 6 melts of about 100 atoms (starting temperature 4000 to 4400 K) at 89 to 97 K/ps, with its pressure corrected to DFT's, to 45% of their starting temperature, and then to 300 K in a few ps. VASP, in r²SCAN+rVV10 without spin, then relaxed each glass's atoms and volume at 0 K. Springs kept the hot anions from pairing. So fast a quench leaves more disorder than a real glass has, and the composition may really crystallise or unmix.", "cell": "Number 2 of 6. One cell's values scatter about the glass's.", "atoms_in_the_cell": {"O": 63, "Sr": 15, "Zr": 24}, "structure": {"method": "A learned potential's quench, last relaxed in r²SCAN+rVV10 by our DFT code.", "cubic_cell_side_angstrom": 11.566, "positions_angstrom": {"O": [[8.74, 6.53, 5.1], [9.0, 3.05, 1.75], [7.06, 9.83, 11.02], [1.76, 2.91, 9.85], [1.55, 3.71, 1.95], [3.54, 2.93, 4.43], [10.99, 0.88, 5.72], [2.18, 0.67, 4.38], [7.7, 2.35, 10.57], [2.02, 7.87, 10.41], [4.78, 7.34, 4.58], [10.34, 8.15, 3.37], [7.13, 7.17, 7.52], [8.67, 1.72, 4.12], [9.76, 0.42, 10.27], [1.85, 6.76, 7.49], [5.95, 1.98, 4.42], [4.47, 5.36, 6.84], [10.96, 4.8, 3.56], [10.2, 3.33, 9.31], [8.37, 5.32, 9.27], [3.22, 9.46, 2.96], [8.11, 4.45, 6.81], [0.21, 9.42, 9.16], [4.41, 8.42, 7.32], [5.72, 11.05, 3.28], [0.98, 9.42, 0.89], [11.08, 2.21, 0.34], [7.93, 1.63, 7.5], [1.97, 8.26, 5.23], [0.58, 5.51, 9.78], [4.64, 4.72, 10.91], [7.42, 8.35, 3.06], [3.72, 1.03, 2.02], [7.39, 0.94, 1.46], [10.46, 5.22, 0.59], [1.36, 0.42, 10.77], [2.91, 10.8, 8.97], [10.18, 7.12, 9.2], [10.04, 11.41, 1.76], [5.87, 3.16, 1.31], [5.23, 8.6, 1.64], [5.53, 10.93, 7.54], [10.8, 5.36, 6.99], [1.66, 10.67, 6.46], [11.44, 2.1, 3.25], [9.28, 10.53, 4.83], [9.35, 8.64, 0.8], [7.11, 4.6, 3.3], [0.63, 1.1, 8.2], [7.17, 6.62, 0.51], [3.51, 9.89, 11.44], [4.05, 10.54, 5.15], [0.28, 10.53, 3.46], [2.23, 5.52, 4.83], [8.13, 10.01, 8.04], [3.13, 6.56, 1.38], [0.95, 3.14, 5.75], [4.61, 1.4, 10.38], [3.17, 1.62, 7.39], [6.08, 3.54, 8.83], [9.95, 8.22, 6.49], [6.85, 9.24, 5.4]], "Sr": [[5.01, 3.0, 6.57], [1.37, 4.35, 7.78], [5.67, 5.93, 9.03], [9.99, 3.44, 5.46], [1.38, 0.88, 1.67], [9.39, 9.35, 10.05], [7.02, 0.21, 9.29], [5.31, 5.55, 1.7], [6.53, 5.73, 5.32], [10.58, 10.52, 7.16], [7.28, 0.25, 5.53], [5.3, 11.28, 0.81], [2.23, 4.92, 11.46], [8.93, 6.07, 2.44], [0.05, 6.73, 5.05]], "Zr": [[9.13, 6.37, 7.31], [5.39, 9.13, 3.69], [3.09, 8.47, 1.22], [8.09, 3.31, 8.53], [1.36, 1.2, 6.24], [11.03, 3.66, 1.9], [4.21, 0.92, 3.84], [11.34, 1.68, 9.94], [7.18, 2.65, 2.84], [10.8, 9.5, 1.91], [8.83, 8.56, 4.72], [10.26, 0.53, 3.85], [9.0, 1.38, 0.5], [0.72, 7.4, 8.98], [7.24, 8.48, 0.94], [1.75, 9.97, 10.45], [5.69, 3.04, 10.89], [10.18, 5.25, 10.2], [1.98, 10.06, 4.46], [3.66, 10.26, 7.17], [3.36, 6.84, 5.97], [1.84, 3.76, 4.01], [6.56, 9.05, 7.33], [2.81, 1.29, 9.38]]}}, "density": {"method": "The volume that VASP's r²SCAN+rVV10 gave after the learned potential's quench.", "known_error": "It was 4% from the measured density (root mean square) in 45 oxide glasses and dense films.", "g_per_cm3": 4.84}, "thermal_conductivity": {"method": "Calculated by the harmonic theory of Allen and Feldman, in r²SCAN+rVV10 without spin, by our plane-wave PAW DFT code. That relaxed the cell's atoms again at its volume, to 0.003 eV/Å, and found its force constants by perturbation theory, at 500 eV and Γ. They were interpolated to 4×4×4 wavevectors, with the long-ranged forces of the Born charges. A mode's diffusivity sums its couplings to the others by the heat flux, and we gave that sum's delta function a Gaussian's standard deviation of 0.94 meV, which is four spacings of the lower half of the modes. The modes have Bose–Einstein statistics, and the structure is frozen at every temperature. Anharmonicity, the long free paths of sound waves, any electrons' heat and a film's interfaces are left out.", "known_error": "It usually reads low, and it failed its check on films. For about 55 bulk oxide glasses at room temperature, it gave a median 0.8 of the measured value, and 0.65 to 1.1 for eight in ten. About a quarter of those were measured as diffusivities, which we multiplied by our own heat capacities. For 19 oxide and nitride films the median was 0.8 too, but that range was 0.5 to 1.6, and it predicted the changes between one laboratory's films no better than assuming none. In–Zn and In–Ga–Zn oxides read 0.45 to 0.75, and no oxide of Hf or Zr could be checked. Other temperatures are nearly unchecked, and the cold values can be much lower still, as Si₃N₄'s was at 100 K.", "at_300_k_w_per_m_k": 0.775, "along_x_y_and_z_at_300_k_w_per_m_k": [0.772, 0.772, 0.782], "by_temperature_w_per_m_k": {"100 K": 0.428, "150 K": 0.57, "200 K": 0.665, "250 K": 0.731, "300 K": 0.775, "400 K": 0.83, "500 K": 0.859, "600 K": 0.877}}, "dielectric_response": {"method": "Perturbation theory in r²SCAN+rVV10 by our DFT code, on a shifted 2×2×2 mesh, with the ions' part from the harmonic modes at Γ. One soft mode can dominate that part in a cell.", "known_error": "These weren't themselves checked against measurements. In 356 oxide cells both constants were a median 2% above those of a method in VASP, whose static constant erred by about 25% against measured oxides. That one was 1.6 to 1.8 times too high for five of nine films with much La or Zr, and only 0.4 to 0.6 of the four highest measured constants, those of Nb₂O₅, SrTa₂O₆, LaLuO₃ and a bismuth borate.", "electronic_dielectric_constant": 3.83, "static_dielectric_constant": 18.1, "mean_born_charges_e": {"O": -2.42, "Sr": 2.55, "Zr": 4.77}}, "run_times": ["r²SCAN+rVV10 relaxation, perturbation theory with a field and Allen–Feldman sums in our DFT code (102 atoms): 768 s on 16 vCPUs (AMD EPYC)."]}